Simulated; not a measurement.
{"fragment": "H", "formula": "H", "covered_by": "I*, 8 in the cell, or 6.4 a nm²", "face": "tetragonal WSi₂(112)", "about": "Part of a network of reactions for the thermal atomic layer deposition of WSi2 on itself. The slab was cut from the crystal at rev-vdW-DF2's lattice (a = 3.226, c = 7.858 Å), and is 8.4 Å thick, with its lowest 57% of atoms held and Si outermost. In rev-vdW-DF2 it had the lowest surface energy of 19 endings of 9 low-index faces that aren't polar, each in its smallest cell, at chemical potentials midway between those of the film's equilibria with its two neighbouring solids. In rev-vdW-DF2's tests of this slab with Cl, CO and an adatom, a finer k-mesh than the energies' moved an energy of adsorption by up to 0.005 eV (0.3%), a wider cell (where the site was the same) by 0.04 eV (2.4%), and more held layers by 0.09 eV (5.5%), where the percentages are of those energies' mean size. Its outer atoms shift off their symmetric places, in patterns that lie within 0.02 eV a cell of one another. The film is taken to be this form of the crystal, though it may grow in another, or be amorphous.", "method": "Plane-wave PAW DFT in our DFT code. rev-vdW-DF2 made the structures and vibrations, from starts that learned potentials proposed, and r²SCAN+rVV10, optB88-vdW and RPBE are single points on those structures. optB88-vdW is close kin to rev-vdW-DF2, so their agreement shows little. RPBE has no dispersion, so it binds large fragments too weakly, to the slab and to each other. A star marks what is adsorbed. Energies are electronic, with no zero-point energy unless they say so. PET-MAD ran with D3 dispersion. The slab is W24Si60, with its lowest 48 atoms held, in a cell of 1.24 nm² by 25 Å, with a dipole correction. Its k-mesh is 2×2 shifted for structures and 3×3 for energies, which are extrapolated from a Gaussian smearing of 0.2 eV. Each energy had a search for lower electronic states. rev-vdW-DF2's also tested for a magnet, and the other methods have spin only where it found one. In a bond or a structure the slab's atoms are marked (s) and the layer's (l), and z is from the slab's highest atom under the layer alone. Atoms count as bonded within 1.22 times the sum of their covalent radii plus 0.1 Å, and hollows of different stacking aren't told apart. Wavenumbers are with the slab held still, so by the reduced mass the stretch of a bond to one of its atoms is too low, by up to about half where that atom is much the lighter. The layer is held still too, so the stretch of a heavy atom's bond to one of its light atoms can be several times too low. The layer's copies are spectators, and whatever the equation names is added to them. Every structure has that same count, which stay whole on the slab but are arranged anew, and its energy is taken against the layer alone, as its own search arranged it, which needn't be the lowest way. What is added can squeeze the spectators into the rest of a small cell, which can cost more than on a wide face at this coverage. Only a metal atom that is added, bare or in a complex, may bond to spectators, and not if one of its ligands is their like. Any other bond to one counts as another species, and so as another step. Whether such a layer would form, or last at a process's temperature, isn't tested here.", "the_layer_alone_in_rev-vdW-DF2": {"copies_by_their_bonds": {"I to 1 Si": 6, "I to 1 Si and 1 W": 2}, "it_rebuilds_the_face": "It moves atoms of the slab by up to about 0.9 Å."}, "known_errors": ["Against 9 binding energies of H, O and small molecules on Ru, Rh and Ir, derived from measurements, the mean absolute error was 0.33 eV (29% of the mean size) in rev-vdW-DF2, 0.49 (43%) in r²SCAN+rVV10, 0.33 (29%) in optB88-vdW and 0.29 (25%) in RPBE. In rev-vdW-DF2, all of them were too strong. RPBE's error is mostly that of NH₃ and two alkanes, which it binds too weakly or not at all. In rev-vdW-DF2, 7 differences between them of over 0.2 eV (0.61 on average) were 25% off, and 100% had the right sign. So rev-vdW-DF2 missed our pass mark (0.2 eV and 25%, with differences under 50% off and 85% right in sign). Trends between faces are barely tested. No measured case had a halogen, a precursor or a large ligand, or was on Mo or a compound.", "That check is of clean faces. Among spectators only two values were checked, water's binding among O on Ru and CO's barrier to burning among O on Rh (with 0.44 of a layer, against the measured 0.5), and the mean absolute error was 0.18 eV (20% of the mean size) in rev-vdW-DF2, 0.33 (37%) in r²SCAN+rVV10, 0.18 (21%) in optB88-vdW and 0.27 (30%) in RPBE. These are too few for a pass.", "A lower arrangement may exist. A fragment that is no step's reactant has seldom had such a start.", "Of 161 random states and tops on covered faces, a search twice as long from another seed found one lower by over 0.1 eV for 29 (18%), by 1.12 eV at most, and only a higher one for 25. It found one for 1 of the 2 that had none.", "In 14 random cases with no spin in the narrower cells, VASP's r²SCAN+rVV10 gave the saddles' heights over their two ends within 0.008 eV of this program's on average (1.0% of their mean size), and 0.04 eV at worst."], "search": "The learned potential PET-MAD relaxed 124 starts, and then 64 changes to the lowest. Some were set aside, as it bonded to a spectator (10 starts); a spectator rose out of contact with the slab (2 starts). Another learned potential relaxed the lowest again. DFT relaxed 5 of the proposed structures.", "reaction": "0.5 H2(g) → H*", "its_energy_eV": {"covered": {"rev-vdW-DF2": -0.24, "r²SCAN+rVV10": -0.31, "optB88-vdW": -0.2, "RPBE": -0.09, "range": "0.22 eV, 105% of their mean size (0.11 eV without RPBE)", "signs": "agree"}, "clean": {"rev-vdW-DF2": -0.57, "r²SCAN+rVV10": -0.68, "optB88-vdW": -0.58, "RPBE": -0.52}}, "rise_from_the_clean_face_eV": {"rev-vdW-DF2": 0.33, "r²SCAN+rVV10": 0.38, "optB88-vdW": 0.38, "RPBE": 0.43, "range": "0.10 eV, 26% of their mean size (0.05 eV without RPBE)", "signs": "agree"}, "in_rev-vdW-DF2": {"bonded": "H to 1 W", "bonded_on_the_clean_face": "H to 1 Si", "bonds_to_the_slab_Å": {"H1–W(s)": [1.75]}, "bader_charge_e": -0.28, "work_function_eV": {"the_layer_alone": 5.05, "with_it": 5.04}, "wavenumbers_cm-1": "445 550 1783", "to_the_nearest_spectators_Å": ["H1–I(l) 3.16", "H1–I(l) 3.52", "H1–I(l) 3.67"], "structure_Å": "H1 0.00 0.00 0.35; W(s) -0.25 0.57 -1.29; I(l) -2.01 -1.27 2.43; I(l) 2.30 1.69 2.41; I(l) -1.49 2.55 2.53"}, "notes_on_the_results": {"doubts": ["H*, with the layer, moves an atom of the slab by about 0.93 Å, so it doesn't simply lie on the face as that was cut."]}, "run_times": ["a search for a fragment's layers with the learned potential PET-MAD (102 atoms): 2,948 s on 16 vCPUs (AMD EPYC).", "anneals by molecular dynamics, and relaxations with a learned potential, and not DFT (92 atoms): 108 s on one shared H100.", "relaxations with a learned potential, and not DFT, 2 runs (92 to 93 atoms): 1 to 2 s each on one shared H100.", "rev-vdW-DF2 relaxation of a slab in our DFT code, 9 runs (92 to 93 atoms): 66 to 272 s each on 16 vCPUs (AMD EPYC, Intel Xeon).", "rev-vdW-DF2 single point on a slab in our DFT code, with a search for lower electronic states, 3 runs (92 to 93 atoms): 70 to 718 s each on 16 vCPUs (AMD EPYC, Intel Xeon).", "a search for a fragment's poses with the learned potential PET-MAD (85 atoms): 98 s on 16 vCPUs (AMD EPYC).", "a search for a fragment's poses among spectators with the learned potential PET-MAD (93 atoms): 467 s on 16 vCPUs (Intel Xeon).", "r²SCAN+rVV10 single point on a slab in our DFT code, with a search for lower electronic states, 2 runs (92 to 93 atoms): 142 to 156 s each on 16 vCPUs (AMD EPYC).", "optB88-vdW single point on a slab in our DFT code, with a search for lower electronic states, 2 runs (92 to 93 atoms): 41 to 70 s each on 16 vCPUs (AMD EPYC).", "RPBE single point on a slab in our DFT code, with a search for lower electronic states, 2 runs (92 to 93 atoms): 35 to 46 s each on 16 vCPUs (AMD EPYC).", "rev-vdW-DF2 force constants of an adsorbate by finite differences in our DFT code (93 atoms): 103 s on 16 vCPUs (AMD EPYC)."]}